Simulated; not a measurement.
{"formula": "Li2YbVF8", "space_group": "I-4", "property": "band gap", "method": {"name": "HSE06, without phonons or spin–orbit coupling", "program": "dft", "known_error": "In our tests on 44 magnetic insulators of 3d metals, HSE06 missed the measured gap, mostly an edge of absorption, by 0.7 eV on average, and was usually too wide."}, "notes": ["The least direct gap is taken within one spin.", "HSE06 can hold up moments and open a false gap in a compound that is really a metal, as many with one d electron or a mixed valence are.", "Excitations within a partly filled d shell can absorb light far below this gap.", "Spin–orbit coupling, which is left out, splits a partly filled f shell, and may change this gap markedly.", "Coordinates of k are in the reciprocal axes of the conventional cell.", "The remaining notes are on the crystal's structure and ground state.", "r²SCAN binds trivalent Yb too weakly, by about 0.6 eV for each Yb atom beyond its usual error, and divalent YbCl₂ by 0.4, in our tests against measurement. It also puts Yb's filled 4f levels too high, which narrows the gap of a compound of divalent Yb or closes it.", "r²SCAN+U can choose the wrong magnetic order, or give one to a crystal that really has none."], "values": {"band_gap_eV": 4.19, "gap_type": "indirect, but nearly direct", "valence_top_at": "Γ", "conduction_bottom_at": "zone-boundary point k = (0, 0, 1)", "least_direct_gap_eV": 4.21, "least_direct_gap_at": "Γ", "band_gap_with_spin_orbit_eV": null, "sizes_of_the_largest_moments_within_atomic_spheres_μB": {"V": 1.63, "Yb": 0.99}}, "structure": {"cell": {"a": 4.992, "c": 10.191}, "sites": [["Li", "2a", 0, 0, 0], ["Li", "2c", 0, 0.5, 0.25], ["Yb", "2b", 0, 0, 0.5], ["V", "2d", 0, 0.5, 0.75], ["F", "8g", 0.1732, 0.2744, 0.9069], ["F", "8g", 0.198, 0.7812, 0.3329]], "relaxed_in": "r²SCAN+U (U = 1 eV on V)", "starting_structure": "a calculated one from the Alexandria database"}, "ground_state": {"method": "r²SCAN+U", "program": "dft", "energy_above_hull_meV_per_atom": 49, "band_gap_eV": 0.49, "band_gap_with_spin_orbit_eV": 0.56, "magnetic_order": "ferrimagnetic"}, "notes_on_the_results": {"notes": ["Both edges belong to the majority spin.", "HSE06 with spin–orbit coupling isn't set up here for magnets. The change that the coupling makes in r²SCAN+U would leave a gap of 4.26 eV, but what it does to this partly filled shell there needn't hold in HSE06.", "The remaining notes are on the crystal's structure and ground state.", "A run with spin–orbit coupling can settle in several states, so it was started both afresh and from the saved density of a run without the coupling. The start from the density gives the values with the coupling, since it ended 279 meV per Yb atom below the fresh start, which had no gap, or one under 0.05 eV. These starts can't rule out a still lower state. Each run that read the density was on the DFT code, and its time includes a repeat of the run that saved it."]}, "run_times": {"this_property": ["HSE06 single point with band energies (12 atoms, 75 k-points, bands at 5 k-points, spin-polarised): 2.8 min on 16 vCPUs (Intel Xeon)."]}}